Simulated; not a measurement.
{"material": "amorphous SiO₂/largely crystalline HfO₂ with an oxide layer of Nb, at 10.9×10¹⁴ cations/cm²", "family": "thinner and thicker dipole layers between amorphous silica and largely crystalline hafnia", "design": {"dopant": "Nb", "codopant": null, "share": 50, "cations": 12}, "added_cations_1e14_per_cm2": {"Nb": 10.88}, "method": "Learned potentials made this structure. NEP89 quenched the two films, and PET-MAD relaxed them, and then, with every mass set to 25 u, melted the middle of the stack at 5000 K, held it at 3200 K for 4.5 ps, cooled it to 1400 K in 9 ps and then to 100 K, and relaxed it. r²SCAN at 500 eV (PAW, Γ point, dipole correction) then relaxed it for up to 12 steps, towards 0.12 eV/Å. Atoms tagged 0 stayed where the potentials put them, and those tagged 2 moved as one body. The undoped stacks' and crystalline oxides' values were calculated beforehand in the DFT code, with the same PAW files. A threshold shift is the vacuum step of a blank, which is the same stack with a layer of HfO₂, less this stack's. The blank's layer has as many cations as this one. What HSE06 adds to the blank is taken from a blank with eight. No cell was tested for whether bonds still join the silica to the hafnia.", "check_against_measurements": "At this dose the method failed its check. With La, Al and Y, mean shifts from the blank were 0.37 V off, where predicting no shift gives 0.29, though the three came out in the measured order. From the stack with no layer, which wasn't the check's zero, they were 0.20 V off. The measured values were interpolated or scaled from other doses, and the other elements and quantities are unchecked at this one. No measured shift was compared for Nb.", "limits": "There is no silicon channel, gate metal or fixed charge, and the layer was put at the interface by hand. The potentials have no explicit long-range electrostatics. PET-MAD's energies favour large dipoles more than r²SCAN's do, so it probably exaggerates differences between layers. The slab's free faces can set its gap. The melt's height is fixed by an assumed volume for each oxide, which the added thickness mostly repeats.", "note": "This is one small glass. Its step scatters from glass to glass by 0.6 to 1.2 V, depending on the layer, so only the mean of many is a prediction. A state's shares are as the DFT code divides it among the atoms, and another division would give other shares.", "zero_of_the_shifts": "The blank only adds HfO₂ to HfO₂, which should shift nothing, yet its vacuum step lies 0.41 ± 0.05 V from that of the stack with no layer, for an unknown cause. So the zero of these shifts is unsure by about that much, and those from the blank were mostly more negative than the measured ones.", "threshold_shift_of_all_cells_V": {"mean": -0.447, "standard_error": 0.063, "cells": 127, "mean_from_the_stack_with_no_layer": -0.03}, "r2SCAN": {"vacuum_step_hafnia_less_silica_eV": -0.953, "slab_gap_eV": 3.21, "highest_filled_state_shares": {"O": 0.96, "Si": 0.0, "Hf": 0.04, "Nb": 0.0}, "lowest_empty_state_shares": {"O": 0.29, "Si": 0.0, "Hf": 0.02, "Nb": 0.69}, "threshold_shift_V": -0.611, "largest_force_left_eV_per_angstrom": 0.05, "dopants": {"Nb": {"effective_coordination_number": 4.83, "oxygen_bond_angstrom": 1.93, "share_of_its_oxygens_on_Si": 0.2, "share_of_its_oxygens_on_Hf": 0.32}}, "Si_O_Si_bridges": 44, "oxygens_on_one_Si": 8, "O_O_bonds": 0}, "structure_from_the_learned_potentials": {"cell_angstrom": [10.5, 10.5, 32.0], "elements": "O O O O O O Si O O O O O Si Si O O Si O O Si O O Si Si O O O Si O Si Si O O O O O Si O O O Si O O Si Si Si O Si Si Si Si Si O O Si Si O O O O O Si O O Si O O O O O O O Hf O Hf Hf O Hf Hf Hf O Hf O O O O O O O Hf Hf O Hf Hf O O O O Hf O O O Hf O O O O Hf O O O O O Hf O O O Hf Hf Hf O Hf O O O Hf Hf O O O O O O O O O O Hf Hf O O O Hf O O O O O Nb O O Nb O Nb O O Nb O O O Nb O O Nb O O O Nb O Nb O O Nb O Nb Nb O O O O O O O Nb O O", "tags": "110111010000111101000011111101010110011010100010111110011111100110000001211121212222122121212111212211212112111221112111122221221122122221211122111111111111111111111111111111111111111111", "positions_angstrom": [[8.496, 4.269, 11.28], [4.472, 1.71, 13.389], [5.738, 10.232, 6.587], [3.58, 6.558, 13.832], [4.137, 4.186, 12.769], [4.339, 0.863, 10.956], [6.43, 6.566, 7.815], [2.243, 5.703, 11.675], [1.25, 0.537, 7.7], [0.655, 1.933, 5.58], [3.642, 8.702, 7.025], [6.142, 5.999, 9.337], [5.265, 3.085, 13.109], [5.283, 7.076, 10.24], [10.051, 1.339, 9.372], [5.516, 9.914, 12.736], [0.728, 7.141, 8.216], [2.242, 1.886, 9.732], [9.621, 7.134, 5.67], [8.644, 1.46, 8.555], [10.139, 5.967, 7.974], [3.02, 0.403, 5.907], [3.658, 5.691, 12.474], [9.273, 0.371, 12.401], [6.817, 7.692, 12.927], [8.703, 1.745, 11.794], [10.168, 6.145, 11.977], [8.802, 8.316, 16.336], [0.461, 9.756, 5.475], [6.666, 9.013, 12.054], [0.999, 1.764, 8.737], [4.811, 6.348, 11.566], [2.16, 6.698, 7.564], [0.899, 7.17, 9.826], [6.331, 2.93, 11.875], [4.944, 6.432, 7.101], [1.363, 0.512, 6.084], [7.694, 2.428, 9.506], [8.558, 7.764, 14.846], [7.773, 0.113, 8.328], [3.246, 0.59, 9.824], [8.379, 9.39, 6.158], [10.029, 3.896, 13.431], [7.14, 9.61, 7.215], [4.124, 10.233, 6.965], [3.674, 7.267, 7.736], [8.394, 2.596, 15.497], [10.28, 2.947, 6.565], [1.045, 6.758, 11.38], [7.381, 6.871, 14.158], [1.646, 9.668, 11.776], [7.754, 2.836, 11.082], [3.441, 3.43, 17.067], [0.056, 8.493, 7.621], [9.87, 8.713, 6.168], [4.259, 0.398, 12.513], [0.208, 10.408, 11.804], [1.403, 8.127, 12.158], [5.968, 3.4, 14.537], [8.067, 5.534, 13.572], [9.647, 0.795, 13.938], [9.252, 5.818, 6.618], [8.962, 2.128, 7.103], [6.118, 8.439, 10.619], [9.195, 4.992, 12.545], [9.746, 4.379, 5.974], [3.961, 7.389, 9.331], [6.796, 8.162, 7.879], [7.65, 5.815, 7.023], [4.055, 0.388, 8.458], [0.745, 3.134, 7.88], [2.294, 9.845, 10.279], [5.118, 6.633, 24.995], [1.5, 4.199, 22.664], [5.051, 0.374, 21.27], [8.677, 5.71, 21.28], [5.118, 2.749, 26.469], [7.071, 8.602, 22.506], [3.368, 4.045, 26.099], [1.791, 0.344, 20.913], [1.618, 2.749, 26.471], [6.87, 9.296, 26.096], [10.368, 0.266, 24.71], [6.868, 2.795, 24.514], [5.094, 1.633, 22.881], [5.121, 8.001, 26.466], [5.118, 10.441, 26.521], [1.706, 6.885, 22.867], [3.366, 2.794, 24.514], [1.519, 5.589, 21.189], [3.368, 9.295, 26.096], [9.677, 1.384, 18.423], [6.866, 4.045, 26.098], [10.206, 2.846, 22.345], [5.142, 9.428, 22.691], [8.289, 6.316, 19.243], [3.368, 0.267, 24.707], [8.705, 4.224, 22.691], [8.616, 6.631, 24.996], [10.372, 8.046, 24.51], [0.614, 1.973, 20.656], [6.394, 1.818, 20.721], [10.369, 9.293, 26.098], [4.88, 4.137, 22.259], [3.37, 5.518, 24.709], [8.83, 9.471, 22.3], [6.982, 4.615, 20.98], [1.618, 6.631, 24.994], [1.633, 1.548, 22.838], [1.781, 7.15, 18.757], [0.944, 0.462, 16.684], [8.619, 8.0, 26.467], [8.618, 10.442, 26.525], [6.95, 3.013, 22.331], [4.869, 4.406, 19.338], [5.041, 6.848, 22.78], [10.369, 2.793, 24.516], [7.156, 8.236, 19.172], [10.376, 8.282, 22.48], [3.19, 3.028, 22.382], [8.556, 1.71, 22.92], [5.12, 1.382, 24.996], [3.37, 8.044, 24.512], [1.618, 5.191, 26.522], [5.118, 5.191, 26.523], [5.322, 5.734, 20.996], [1.618, 1.381, 24.998], [8.62, 2.75, 26.471], [6.679, 9.818, 20.612], [0.847, 9.902, 19.438], [8.615, 5.191, 26.525], [6.867, 5.517, 24.709], [1.571, 9.392, 22.293], [6.872, 8.046, 24.511], [1.618, 7.999, 26.465], [6.871, 0.269, 24.708], [1.619, 10.44, 26.524], [3.434, 8.153, 22.389], [10.367, 4.045, 26.1], [4.534, 1.375, 18.455], [8.667, 6.955, 22.939], [10.409, 6.925, 20.998], [8.62, 1.382, 24.999], [10.366, 5.517, 24.711], [10.305, 8.081, 17.085], [7.146, 1.82, 18.062], [2.789, 10.252, 12.786], [0.913, 4.73, 18.335], [0.031, 3.072, 19.075], [5.297, 7.329, 19.544], [8.922, 3.908, 18.343], [0.86, 6.295, 17.26], [1.762, 2.263, 18.456], [7.852, 1.06, 19.538], [10.314, 4.39, 20.682], [7.696, 7.52, 17.244], [10.319, 10.155, 17.837], [6.632, 4.423, 16.996], [3.542, 9.445, 20.639], [8.116, 9.762, 12.08], [8.145, 5.372, 17.593], [8.827, 9.905, 16.49], [5.973, 9.45, 18.014], [4.294, 7.097, 15.532], [9.616, 5.686, 16.475], [3.331, 0.825, 15.999], [3.436, 1.639, 20.788], [2.124, 2.137, 16.377], [4.453, 8.861, 15.586], [6.739, 2.658, 16.137], [3.267, 9.403, 17.95], [2.662, 4.004, 20.455], [4.751, 10.499, 17.099], [1.617, 2.297, 14.507], [3.674, 3.096, 18.946], [3.527, 7.879, 18.914], [8.61, 9.718, 19.118], [3.267, 6.732, 20.838], [2.12, 6.351, 16.011], [5.938, 0.96, 15.927], [8.786, 2.401, 20.48], [7.095, 7.217, 21.091], [6.105, 6.544, 15.127], [10.23, 2.485, 14.643], [0.236, 2.957, 16.414], [4.157, 6.859, 17.406]]}, "structure_after_r2SCAN": {"cell_angstrom": [10.5, 10.5, 32.0], "elements": "O O O O O O Si O O O O O Si Si O O Si O O Si O O Si Si O O O Si O Si Si O O O O O Si O O O Si O O Si Si Si O Si Si Si Si Si O O Si Si O O O O O Si O O Si O O O O O O O Hf O Hf Hf O Hf Hf Hf O Hf O O O O O O O Hf Hf O Hf Hf O O O O Hf O O O Hf O O O O Hf O O O O O Hf O O O Hf Hf Hf O Hf O O O Hf Hf O O O O O O O O O O Hf Hf O O O Hf O O O O O Nb O O Nb O Nb O O Nb O O O Nb O O Nb O O O Nb O Nb O O Nb O Nb Nb O O O O O O O Nb O O", "tags": "110111010000111101000011111101010110011010100010111110011111100110000001211121212222122121212111212211212112111221112111122221221122122221211122111111111111111111111111111111111111111111", "positions_angstrom": [[8.586, 4.144, 11.328], [4.484, 1.603, 13.399], [5.738, 10.232, 6.587], [3.63, 6.419, 13.873], [4.2, 4.089, 12.778], [4.345, 0.77, 10.966], [6.43, 6.566, 7.815], [2.278, 5.601, 11.682], [1.25, 0.537, 7.7], [0.655, 1.933, 5.58], [3.642, 8.702, 7.025], [6.142, 5.999, 9.337], [5.299, 2.969, 13.142], [5.269, 7.039, 10.255], [10.054, 1.336, 9.364], [5.46, 9.766, 12.787], [0.728, 7.141, 8.216], [2.24, 1.85, 9.743], [9.621, 7.134, 5.67], [8.644, 1.46, 8.555], [10.139, 5.967, 7.974], [3.02, 0.403, 5.907], [3.689, 5.589, 12.494], [9.284, 0.246, 12.421], [6.86, 7.586, 13.015], [8.731, 1.622, 11.812], [10.223, 6.046, 11.998], [8.916, 8.059, 16.432], [0.461, 9.756, 5.475], [6.656, 8.899, 12.138], [0.999, 1.764, 8.737], [4.805, 6.281, 11.565], [2.16, 6.698, 7.564], [0.906, 7.114, 9.83], [6.385, 2.824, 11.929], [4.944, 6.432, 7.101], [1.363, 0.512, 6.084], [7.704, 2.396, 9.537], [8.645, 7.566, 14.926], [7.773, 0.113, 8.328], [3.243, 0.551, 9.83], [8.379, 9.39, 6.158], [10.147, 3.79, 13.477], [7.14, 9.61, 7.215], [4.124, 10.233, 6.965], [3.674, 7.267, 7.736], [8.449, 2.428, 15.472], [10.28, 2.947, 6.565], [1.087, 6.664, 11.376], [7.454, 6.718, 14.207], [1.645, 9.576, 11.75], [7.799, 2.742, 11.125], [3.511, 3.143, 17.152], [0.056, 8.493, 7.621], [9.87, 8.713, 6.168], [4.246, 0.296, 12.522], [0.179, 10.258, 11.758], [1.464, 8.032, 12.149], [5.99, 3.235, 14.589], [8.137, 5.398, 13.588], [9.717, 0.644, 13.948], [9.252, 5.818, 6.618], [8.962, 2.128, 7.103], [6.137, 8.359, 10.682], [9.292, 4.868, 12.587], [9.746, 4.379, 5.974], [3.961, 7.389, 9.331], [6.796, 8.162, 7.879], [7.65, 5.815, 7.023], [4.055, 0.388, 8.458], [0.745, 3.134, 7.88], [2.29, 9.796, 10.257], [5.223, 6.33, 25.101], [1.608, 3.9, 22.78], [5.162, 0.08, 21.366], [8.778, 5.412, 21.374], [5.223, 2.446, 26.574], [7.147, 8.285, 22.61], [3.473, 3.742, 26.204], [1.9, 0.043, 21.028], [1.723, 2.446, 26.576], [6.974, 8.993, 26.202], [10.473, -0.037, 24.816], [6.973, 2.492, 24.62], [5.214, 1.345, 22.974], [5.226, 7.698, 26.572], [5.223, 10.138, 26.626], [1.814, 6.583, 22.977], [3.471, 2.491, 24.619], [1.63, 5.294, 21.309], [3.473, 8.992, 26.202], [9.79, 1.118, 18.516], [6.971, 3.742, 26.204], [10.311, 2.545, 22.453], [5.23, 9.143, 22.798], [8.404, 6.036, 19.34], [3.473, -0.036, 24.812], [8.818, 3.924, 22.779], [8.721, 6.328, 25.102], [10.477, 7.743, 24.615], [0.717, 1.662, 20.771], [6.517, 1.517, 20.814], [10.474, 8.99, 26.203], [4.953, 3.859, 22.351], [3.474, 5.215, 24.815], [8.911, 9.152, 22.414], [7.075, 4.319, 21.098], [1.723, 6.328, 25.1], [1.756, 1.24, 22.941], [1.908, 6.875, 18.829], [1.074, 0.177, 16.783], [8.724, 7.697, 26.573], [8.723, 10.139, 26.631], [7.063, 2.704, 22.429], [4.946, 4.098, 19.441], [5.161, 6.568, 22.875], [10.474, 2.49, 24.622], [7.271, 7.962, 19.276], [10.464, 7.978, 22.591], [3.29, 2.73, 22.484], [8.662, 1.41, 23.013], [5.224, 1.079, 25.101], [3.474, 7.741, 24.617], [1.723, 4.888, 26.627], [5.223, 4.888, 26.628], [5.424, 5.444, 21.098], [1.723, 1.078, 25.103], [8.724, 2.447, 26.576], [6.763, 9.498, 20.706], [0.941, 9.616, 19.551], [8.72, 4.888, 26.63], [6.972, 5.214, 24.814], [1.663, 9.082, 22.39], [6.977, 7.743, 24.616], [1.723, 7.696, 26.571], [6.976, -0.034, 24.814], [1.724, 10.138, 26.629], [3.528, 7.861, 22.497], [10.472, 3.742, 26.206], [4.652, 1.096, 18.544], [8.764, 6.642, 23.038], [10.52, 6.626, 21.103], [8.725, 1.08, 25.105], [10.471, 5.214, 24.816], [10.418, 7.812, 17.173], [7.265, 1.57, 18.104], [2.757, 10.192, 12.772], [1.005, 4.442, 18.395], [0.136, 2.794, 19.206], [5.409, 7.03, 19.612], [9.042, 3.646, 18.444], [0.98, 6.018, 17.344], [1.843, 1.989, 18.541], [7.948, 0.814, 19.582], [10.433, 4.102, 20.785], [7.821, 7.249, 17.342], [10.44, 9.877, 17.942], [6.746, 4.184, 17.064], [3.642, 9.154, 20.745], [8.085, 9.676, 12.158], [8.271, 5.107, 17.677], [8.938, 9.646, 16.604], [6.107, 9.191, 18.085], [4.383, 6.87, 15.593], [9.728, 5.416, 16.548], [3.437, 0.578, 16.085], [3.542, 1.342, 20.878], [2.188, 1.848, 16.434], [4.548, 8.632, 15.674], [6.809, 2.461, 16.143], [3.407, 9.147, 18.051], [2.728, 3.704, 20.547], [4.89, 10.248, 17.175], [1.71, 2.062, 14.548], [3.747, 2.802, 19.026], [3.647, 7.616, 19.007], [8.714, 9.461, 19.213], [3.372, 6.447, 20.936], [2.225, 6.051, 16.083], [6.026, 0.742, 15.976], [8.896, 2.137, 20.561], [7.193, 6.913, 21.183], [6.197, 6.346, 15.178], [10.332, 2.324, 14.653], [0.288, 2.662, 16.442], [4.256, 6.624, 17.463]]}, "run_times": ["melt and quench of 2 cells with the learned potential PET-MAD, 64 runs (186 atoms): 3,165 to 6,610 s each on 4 vCPUs (AMD EPYC, Intel Xeon).", "r²SCAN relaxation, 128 runs (186 atoms): 113 to 1,153 s each on 16 vCPUs (AMD EPYC, Intel Xeon).", "HSE06 single point, 4 runs (186 atoms): 591 to 1,228 s each on 16 vCPUs (AMD EPYC, Intel Xeon)."]}